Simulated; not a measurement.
{"formula": "Sr2AlSbS5", "space_group": "Cmc2_1", "property": "electronic permittivity and Born charges", "method": {"name": "HSE06 perturbation theory, with the ions held, on the structure from r²SCAN", "program": "dft", "known_error": "In our tests of HSE06 on 19 crystals without moments, the electronic permittivity was typically 2% from the measured one, and at worst 35% too low."}, "notes": ["The indices and the reflectance, at normal incidence, hold well below the gap and above the vibrations, and the polarisability is by Clausius and Mossotti's relation. A single permittivity is a mean over directions, and the single index and the reflectance follow from the mean electronic permittivity. The principal indices are listed lowest first, and the birefringence is their spread.", "Tensors have x along a and y in the plane of a and b, and a Born tensor is that of the atom at its site's listed position, with a row for each direction of the field. An element's sites are numbered in the structure's order.", "The values leave out spin–orbit coupling.", "The remaining notes are on the crystal's structure and ground state.", "The gap in r²SCAN is typically 20 to 30% too narrow, by our tests."], "caution": "Some of these results are doubtful; see the notes after them.", "structure": {"cell": {"a": 3.947, "b": 17.549, "c": 12.576}, "sites": [["Sr", "4a", 0, 0.1116, 0], ["Sr", "4a", 0, 0.1286, 0.3516], ["Al", "4a", 0, 0.4531, 0.2649], ["Sb", "4a", 0, 0.2018, 0.6432], ["S", "4a", 0, 0.0147, 0.6783], ["S", "4a", 0, 0.2842, 0.9982], ["S", "4a", 0, 0.3272, 0.3044], ["S", "4a", 0, 0.3403, 0.6734], ["S", "4a", 0, 0.4911, 0.9226]], "relaxed_in": "r²SCAN", "starting_structure": "a calculated one from the Alexandria database"}, "values": {"electronic_permittivity": 5.9, "refractive_index": 2.43, "principal_refractive_indices": [2.336, 2.346, 2.599], "birefringence": 0.263, "reflectance_below_the_gap": 0.174, "electronic_polarisability_Å3_per_formula_unit": 32.3, "electronic_permittivity_tensor": [[6.75, 0, 0], [0, 5.5, 0], [0, 0, 5.46]], "born_charges_e": [{"site": "Sr1", "mean": 2.71, "tensor": [[2.35, 0, 0], [0, 2.74, 0.17], [0, 0.43, 3.03]]}, {"site": "Sr2", "mean": 2.7, "tensor": [[2.51, 0, 0], [0, 2.83, -0.27], [0, 0.41, 2.76]]}, {"site": "Al", "mean": 2.41, "tensor": [[2.86, 0, 0], [0, 2.6, -0.04], [0, 0.58, 1.76]]}, {"site": "Sb", "mean": 4.31, "tensor": [[6.64, 0, 0], [0, 3.08, -0.64], [0, -0.49, 3.19]]}, {"site": "S1", "mean": -2.18, "tensor": [[-2.63, 0, 0], [0, -2.45, -0.11], [0, -0.09, -1.46]]}, {"site": "S2", "mean": -2.87, "tensor": [[-4.64, 0, 0], [0, -1.26, 0.12], [0, 0.08, -2.73]]}, {"site": "S3", "mean": -2.89, "tensor": [[-3.63, 0, 0], [0, -2.29, -0.45], [0, -0.52, -2.74]]}, {"site": "S4", "mean": -2.11, "tensor": [[-1.62, 0, 0], [0, -2.88, -0.32], [0, -0.1, -1.82]]}, {"site": "S5", "mean": -2.07, "tensor": [[-1.86, 0, 0], [0, -2.37, -0.08], [0, 0.27, -1.99]]}]}, "ground_state": {"method": "r²SCAN", "program": "dft", "energy_above_hull_meV_per_atom": 34, "magnetic_order": "none"}, "notes_on_the_results": {"notes": ["Those differ slightly, which adds to the error of any difference between the runs, and can by itself fail a check.", "The field's k-mesh was a little too coarse. So HSE06's response is corrected by two thirds of the change that r²SCAN shows from that mesh to a converged one, since HSE06's electronic permittivity changed by about that share in our tests. Uncorrected, the mean electronic permittivity is 5.74.", "The structure's stability wasn't tested in HSE06. In r²SCAN a vibration at Γ is imaginary, at 45i cm⁻¹."]}, "run_times": {"this_property": ["HSE06 single point (18 atoms, 10 k-points): 14 s on 16 vCPUs (AMD EPYC).", "HSE06 DFPT permittivity and Born charges with their ground state (18 atoms, 10 k-points): 10 min on 16 vCPUs (AMD EPYC).", "r²SCAN DFPT permittivity and Born charges with their ground state (18 atoms, 10 k-points): 65 s on 16 vCPUs (Intel Xeon).", "r²SCAN DFPT permittivity and Born charges with their ground state (18 atoms, 40 k-points, further k-points of its own for the field's response): 33 s on 16 vCPUs (AMD EPYC).", "Together these used 3.3 vCPU-hours."]}}